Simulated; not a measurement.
{"formula": "Ca2NiGa2", "space_group": "C2/m", "property": "electric field gradients and quadrupole couplings", "method": {"name": "r²SCAN", "program": "our DFT code", "known_error": "In our tests on 74 crystals, 83 quadrupole couplings of various elements lay typically 10% from the measured ones, and within 25% four times in five, though small ones can be far off."}, "notes": ["The gradients are for atoms at rest. Vzz is the tensor's principal value of largest size. A coupling is the size of eQVzz/h, for the isotope's tabulated quadrupole moment Q (Stone, IAEA, INDC(NDS)-0833, 2021). A site's number counts its element's sites in the structure's order.", "The gradient at Ni is less sure than the known error says. In our repeats of gradients over 0.3 × 10²¹ V/m² that passed our other checks, our DFT code's and VASP's sizes differed by over a quarter at 17 of 48 sites of Ni and 12 of 44 of Ir, against 4% of all others."], "caution": "Some of these results are doubtful; see the notes after them.", "structure": {"cell": {"a": 10.844, "b": 4.24, "c": 10.648, "beta": 117.33}, "sites": [["Ca", "4i", 0.0069, 0, 0.1649], ["Ca", "4i", 0.193, 0, 0.6136], ["Ni", "4i", 0.2891, 0, 0.1561], ["Ga", "4i", 0.3133, 0, 0.9377], ["Ga", "4i", 0.4954, 0, 0.6235]], "relaxed_in": "r²SCAN", "starting_structure": "a calculated one from the Alexandria database"}, "values": {"sites": {"Ca1": {"Vzz_1e21_V_per_m2": -1.24, "asymmetry": 0.86, "isotope": "43Ca", "quadrupole_coupling_size_MHz": 1.22, "highest_NQR_line_MHz": 0.242}, "Ca2": {"Vzz_1e21_V_per_m2": -0.89, "asymmetry": 0.13, "isotope": "43Ca", "quadrupole_coupling_size_MHz": 0.874, "highest_NQR_line_MHz": 0.187}, "Ni": {"Vzz_1e21_V_per_m2": 1.44, "asymmetry": 0.32, "isotope": "61Ni", "quadrupole_coupling_size_MHz": 5.65, "highest_NQR_line_MHz": 2.87}, "Ga1": {"Vzz_1e21_V_per_m2": -6.62, "asymmetry": 0.85, "Vzz_axis": "along b", "isotope": "69Ga", "quadrupole_coupling_size_MHz": 27.4, "highest_NQR_line_MHz": 15.2}, "Ga2": {"Vzz_1e21_V_per_m2": 4.97, "asymmetry": 0.69, "Vzz_axis": "along b", "isotope": "69Ga", "quadrupole_coupling_size_MHz": 20.6, "highest_NQR_line_MHz": 11.1}}}, "ground_state": {"method": "r²SCAN", "program": "our DFT code", "energy_above_hull_meV_per_atom": 42, "magnetic_order": "none"}, "notes_on_the_results": {"notes": ["By Löwdin's projections, Ga1's p orbital along the axis of Vzz holds 0.88 electrons, and the two across it 0.80 each on average; Ga2's p orbital along the axis of Vzz holds 0.83 electrons, and the two across it 0.90 each on average. These counts move charge from anions to cations, so they compare only between sites with like neighbours, and to about 0.03 electron. In our tests an imbalance of under 0.2 electron followed the gradient poorly.", "At Ca1, Ca2 and Ni, a coarser mesh of k-points may change the gradient by up to a quarter, or by 0.04 × 10²¹ V/m² where it is small.", "Where the asymmetry is near 1, Vzz's sign and axis say little."]}, "run_times": {"this_property": ["Our DFT code, r²SCAN single point with electric field gradients, 2 runs (10 atoms): 22 s (960 k-points) and 48 s (2,304 k-points) on 16 vCPUs (AMD EPYC).", "Our DFT code, r²SCAN single point (10 atoms, 480 k-points): 22 s on 16 vCPUs (AMD EPYC).", "Together these used 25 vCPU-minutes."]}}